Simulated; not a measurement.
{"formula": "Li2ZrN2", "space_group": "P-3m1", "property": "band gap", "method": {"name": "HSE06, without phonons or spin–orbit coupling, but for the values that name the coupling", "program": "dft", "known_error": "In our tests on 150 semiconductors to which it gave 1 to 4 eV, HSE06 missed the measured gap by 0.3 eV on average, and was up to about 1 eV too narrow in ionic ones."}, "structure": {"cell": {"a": 3.279, "c": 5.428}, "sites": [["Li", "2d", "1/3", "2/3", 0.3842], ["Zr", "1a", 0, 0, 0], ["N", "2d", "1/3", "2/3", 0.777]], "relaxed_in": "r²SCAN", "starting_structure": "a calculated one from the Materials Project"}, "values": {"band_gap_eV": 2.77, "gap_type": "indirect", "valence_top_at": "Γ", "conduction_bottom_at": "L", "least_direct_gap_eV": 3.54, "least_direct_gap_at": "L", "band_gap_with_spin_orbit_eV": 2.76}, "ground_state": {"method": "r²SCAN", "program": "dft", "energy_above_hull_meV_per_atom": 0, "band_gap_eV": 2.12, "magnetic_order": "none"}, "notes_on_the_results": {"notes": ["The gap with spin–orbit coupling is HSE06's, less the 0.01 eV that the coupling takes from the gap in r²SCAN on this structure."]}, "run_times": {"this_property": ["HSE06 single point with band energies (5 atoms, 240 k-points, bands at 2 k-points): 7 s on 16 vCPUs (AMD EPYC).", "r²SCAN+SOC single point with band energies (5 atoms, 240 k-points, with a search for the band edges over many further k-points): 8 s on 4 vCPUs (AMD EPYC).", "Together these used 2.4 vCPU-minutes.", "Of these, the runs added for a study of the band edges with spin–orbit coupling (methods run: r²SCAN+SOC) used 32 vCPU-seconds.", "A calculation may also rest on runs that weren't added for it."]}}